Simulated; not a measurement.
{"formula": "CsKCuAs", "space_group": "P2_1/m", "property": "effective masses", "method": {"name": "r²SCAN+rVV10 without spin–orbit coupling or phonons, as the bare bands' conductivity masses, averaged over each edge's carriers at 300 K", "program": "The DFT code and BoltzTraP2 26.3.1", "known_error": "In our tests against HSE06 with spin–orbit coupling, r²SCAN's mean masses were 8% off for the electrons of 12 semiconductors and 13% off for the holes of nine, which were mostly too light."}, "notes": ["A carrier's mass is the harmonic mean over directions.", "The distance to the next band is the least at one k-point, among the states within 0.1 eV of the edge.", "Coordinates of k are in the reciprocal axes of the conventional cell."], "caution": "The crystal's structure or ground state is in some doubt; see the notes after the results.", "structure": {"cell": {"a": 5.977, "b": 5.926, "c": 7.294, "beta": 111.47}, "sites": [["Cs", "2e", 0.4224, 0.25, 0.8257], ["K", "2e", 0.7745, 0.25, 0.5184], ["Cu", "2a", 0, 0, 0], ["As", "2e", 0.1582, 0.25, 0.2595]], "relaxed_in": "r²SCAN+rVV10", "starting_structure": "a calculated one from the Open Quantum Materials Database"}, "values": {"electron_mass_mₑ": 0.4, "electron_masses_by_direction_mₑ": {"along b": 0.21, "along a": 0.46, "normal to the ab plane": 1.4}, "electron_density_of_states_mass_mₑ": 0.64, "effective_density_of_conduction_states_at_300_K_per_cm3": 1.3e+19, "conduction_bottom_at": "zone-boundary point k = (0, 0, 0.5)", "distance_to_the_next_conduction_band_eV": 0.6, "hole_mass_mₑ": 1.1, "hole_masses_by_direction_mₑ": {"along b": 0.79, "at 3° from a": 1.0, "at 3° from the normal to the ab plane": 2.6}, "hole_density_of_states_mass_mₑ": 1.1, "effective_density_of_valence_states_at_300_K_per_cm3": 3.1e+19, "valence_top_at": "zone-boundary point k = (0, 0, 0.5)", "distance_to_the_next_valence_band_eV": 0.5}, "ground_state": {"method": "r²SCAN+rVV10", "program": "dft", "energy_above_hull_meV_per_atom": 0, "magnetic_order": "none"}, "notes_on_the_results": {"notes": ["The remaining notes are on the crystal's structure and ground state.", "At its size, the gap in r²SCAN+rVV10 is typically 20 to 40% too narrow, by our tests, and can be under half the real one."]}, "run_times": {"this_property": ["r²SCAN+rVV10 single point with band energies, 6 runs (8 atoms, 40 k-points): from 5 s (bands at 70 k-points) to 27 s (bands at 202 k-points) on 16 vCPUs, summing to 86 s.", "BoltzTraP2, band interpolation and Boltzmann transport (8 atoms, 2 bands, 609 irreducible k-points): 28 s on 4 vCPUs (AMD EPYC).", "Together these used 25 vCPU-minutes."]}}